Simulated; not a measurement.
{"stack_from_the_bottom_up": "C54 TiSi2(001) | about 5 Å of melt-quenched TaN | C54 TiSi2(001)", "subject": "The electrical resistance and the adhesion of a thin melt-quenched film between two conductors, as at the floor of a via in a chip's wiring.", "series": ["Conductors on both sides of about 5 Å of melt-quenched TaN (what changes is the conductor)", "Films of melt-quenched TaN between two crystals of C54 TiSi2(001) (what changes is the film's thickness)"], "method": {"structure": "Plane-wave PAW r²SCAN in our DFT code, at 0 K, with a smooth cutoff centred on 510 eV and no spin–orbit coupling. The slab has 152 atoms and 79 Å², with vacuum beyond it and a dipole correction. Its crystals share one plane lattice, at which each bulk was relaxed along the normal. Each lead's outer planes keep that bulk's spacing, and the upper ones move as one block. The rest was relaxed with 12 k-points in the plane and 0.2 eV of Gaussian smearing, without spin.", "search": "The film's atoms were placed at random and heated to 5250 K between frozen leads, at a chosen density, on the learned potential PET-MAD-XS. It was cooled at once or within up to 7 ps (with every mass set to 40 u), and then briefly warmed to 700 K with the leads and its thickness free. Of 45 such quenches, PET-MAD picked the lowest that kept both leads whole and were nowhere much ordered, or else the least ordered. r²SCAN relaxed 3, which can order one further, and its lowest is given. So they're small samples of a very fast quench, chosen against order, and neither the film's lowest form nor a deposited film.", "resistance": "Landauer transmission at zero bias between two semi-infinite perfect crystals, from plane-wave PAW DFT in our DFT code, in r²SCAN, PBEsol and LAK (the meta-GGA of Lebeda, Aschebrock and Kümmel), all on one structure. The junction's potential comes from a slab of 284 atoms, with about 15 Å or more of each crystal, k-points that span 38 Å or more, a Gaussian smearing of 0.1 eV and no search for lower electronic states. Each crystal's potential comes from a bulk run of its own. The plane waves fade out smoothly around 510 eV in r²SCAN, 480 eV in PBEsol and 570 eV in LAK. The conductance per area, G, is averaged over the electrons' energies at 300 K, with the atoms at rest, and is summed over 74 inequivalent k-points in r²SCAN, on a fixed mesh of 12×12. With G₁ and G₂ the perfect crystals' ballistic conductances, the specific resistance is 1/G − (1/G₁ + 1/G₂)/2, a formula that takes the arriving electrons' directions to be randomised. 1 fΩ m² is 10⁻¹⁵ Ω m².", "adhesion": "The stack is parted at the weakest rigid cut that was found, which may run through the film, along one of its faces or just inside a lead. The rigid work of separation leaves each half's atoms as they were. The potentials ranked 85 partings, and r²SCAN their best 3. The relaxed work is the same cut's, and is lowered by any energy that the quenched film frees by rearranging, so that cut or another may relax to much less. The whole film is also parted rigidly from each lead, which strips off any of its light atoms that have bonded to that lead, and can leave one with no neighbour. Each half keeps the stack's plane lattice, and for the relaxed work was shaken and relaxed by r²SCAN, with no search for reconstructions. The energies are single points with 24 k-points and 0.15 eV of smearing, extrapolated to none, each with a search for lower electronic states, which tries other magnetic orders in r²SCAN only. PBEsol and RPBE use r²SCAN's structures, scaled evenly to their own mean volume of the two leads."}, "checks_and_errors": {"resistance": "This method missed its lab check. On sharp joins of 27 pairs of elemental metals, the main method differed from the resistances measured in cold, mostly sputtered multilayers by a factor of 1.8 on average, with 16 too high, and several off by over threefold. A magnet counted by a quarter of the sum of its two spins' resistances. Without the 4 pairs that mix most in those samples the mean factor was 1.6. Where two pairs' measurements differ by over 75%, it ordered them rightly 83% of the time. Through a layer of h-BN it was many orders of magnitude under the one measurement, whose transferred sheet may not have been in clean contact. We found no usable measurement for a conducting liner, a residue or a compound's join. As a second code, SIESTA with TBtrans repeated 88 of our smaller junctions in PBEsol, on the same structures and by the same formula. Of those, 53 had a liner or residue, and 81 were drawn at random. It gave no result on 2 more. It hadn't finished 2 more. Our DFT code's whole resistance differed from SIESTA's by a median 1.9%, and by at most 17%.", "adhesion": "Works of adhesion missed our lab check, on 12 similar pairs, nearly all with Cu. Clean cells at 0 K differed from the measurements, most of which were made hot, by 99% of their size on average (10 too high).", "our_tests_of_these_stacks": "In 12 stacks without a quenched film, longer leads with refined k-points moved the resistance by under 4%, but by 9% through graphene, and in eight denser k-points moved the work by under 1%. The other samples show how much the arrangement matters. No wider repeat or slower quench was tried.", "limits": "Each sample is one small periodic patch, whose atoms are at rest. Semilocal functionals can make an oxide or a nitride conduct too well."}, "layers_in_r²SCAN": {"lower TiSi2": {"crystal": "C54", "axes_of_its_indices_A": [4.8, 8.2, 8.5], "surface_cells": 4, "principal_strains_in_the_plane_percent": [0.0, 0.0], "strain_along_the_normal_percent": 0.0}, "TaN": {"atoms": {"Ta": 16, "N": 16}, "atoms_per_nm2": 40.7, "range_of_their_heights_A": 4.15}, "upper TiSi2": {"crystal": "C54", "axes_of_its_indices_A": [4.8, 8.2, 8.5], "surface_cells": 4, "principal_strains_in_the_plane_percent": [0.0, 0.0], "strain_along_the_normal_percent": 0.0, "least_angle_between_its_closest_rows_and_those_of_the_crystal_below_deg": 0}}, "resistance": {"by_method": {"r²SCAN": {"specific_resistance_fOhm_m2": 4.24, "conductance_per_fOhm_m2": 0.164, "perfect_crystal's_ballistic_conductance_per_fOhm_m2": 0.539, "percent_of_channels_reflected": 69.6, "change_in_the_resistance_on_every_other_k_point_percent": -2.4}, "PBEsol": {"specific_resistance_fOhm_m2": 4.08, "conductance_per_fOhm_m2": 0.1682, "perfect_crystal's_ballistic_conductance_per_fOhm_m2": 0.537, "percent_of_channels_reflected": 68.7, "change_in_the_resistance_on_every_other_k_point_percent": -2.2}, "LAK": {"specific_resistance_fOhm_m2": 4.31, "conductance_per_fOhm_m2": 0.1624, "perfect_crystal's_ballistic_conductance_per_fOhm_m2": 0.542, "percent_of_channels_reflected": 70.0, "change_in_the_resistance_on_every_other_k_point_percent": -2.0}}, "range_across_methods_as_percent_of_their_mean": 5.4, "what_it_adds_to_a_via_of_10_by_10_nm_in_r²SCAN_ohm": 42.4}, "adhesion": {"the weakest cut": {"rigid_work_of_separation_J_m2": {"r²SCAN": 3.74, "PBEsol": 4.0, "RPBE": 3.24}, "relaxed_work_of_separation_J_m2": {"r²SCAN": 2.89, "PBEsol": 3.21, "RPBE": 2.5}, "where": "The cut leaves the film whole, and tears 8 Si + 4 Ti from the upper lead.", "work_functions_of_the_relaxed_faces_in_r²SCAN_eV": {"lower half": 4.49, "upper half": 3.77}}, "lower TiSi2 | TaN": {"rigid_work_of_parting_the_whole_film_from_that_lead_J_m2": {"r²SCAN": 4.6, "PBEsol": 4.76, "RPBE": 3.97}}, "TaN | upper TiSi2": {"rigid_work_of_parting_the_whole_film_from_that_lead_J_m2": {"r²SCAN": 3.85, "PBEsol": 4.0, "RPBE": 3.21}}}, "other_samples": [{"r²SCAN_energy_over_the_given_form_J_m2": 0.001, "r²SCAN_specific_resistance_fOhm_m2": 3.81, "r²SCAN_rigid_work_of_separation_J_m2": 3.69, "r²SCAN_relaxed_work_of_separation_J_m2": 3.24, "notes": ["The film is disordered, apart from any layering.", "The cut leaves the film whole, and tears 8 Si + 4 Ti from the upper lead.", "As the halves relaxed, none of the film's 32 atoms moved by over 0.5 Å, and the furthest went 0.2 Å."]}, {"r²SCAN_energy_over_the_given_form_J_m2": 0.011, "r²SCAN_specific_resistance_fOhm_m2": 3.99, "r²SCAN_rigid_work_of_separation_J_m2": 3.73, "r²SCAN_relaxed_work_of_separation_J_m2": 3.09, "notes": ["The film is disordered, apart from any layering.", "The cut leaves the film whole, and tears 8 Si + 4 Ti from the upper lead.", "As the halves relaxed, 4 of the film's 32 atoms moved by over 0.5 Å, and the furthest went 0.7 Å."]}], "with_copper_for_comparison": {"Cu(111) | about 5 Å of melt-quenched TaN | Cu(111)": {"specific_resistance_fOhm_m2": {"r²SCAN": 2.07, "PBEsol": 1.98, "LAK": 2.16}, "rigid_work_of_separation_J_m2": {"r²SCAN": 2.69, "PBEsol": 2.87, "RPBE": 1.98}, "notes": ["The cut parts the whole film cleanly from the upper lead."]}}, "bonds_and_charges_in_r²SCAN": {"TaN": {"its_atoms": {"N": {"atoms": 16, "mean_bader_charge_e": -1.7}, "Ta": {"atoms": 16, "mean_bader_charge_e": 1.66}}, "their_neighbours": {"N-N": {"shortest_A": 2.52}, "N-Si": {"shortest_A": 1.75, "within_2.18_A": {"for_each_atom": 0.1, "mean_A": 1.75}}, "N-Ti": {"shortest_A": 1.99, "within_2.59_A": {"for_each_atom": 0.6, "mean_A": 2.16}}, "N-Ta": {"shortest_A": 1.95, "within_2.59_A": {"for_each_atom": 4.2, "mean_A": 2.18}}, "Ta-N": {"shortest_A": 1.95, "within_2.59_A": {"for_each_atom": 4.2, "mean_A": 2.18}}, "Ta-Si": {"shortest_A": 2.46, "within_3.07_A": {"for_each_atom": 1.2, "mean_A": 2.61}}, "Ta-Ti": {"shortest_A": 2.7, "within_3.48_A": {"for_each_atom": 1.4, "mean_A": 3.1}}, "Ta-Ta": {"shortest_A": 2.71, "within_3.48_A": {"for_each_atom": 5.9, "mean_A": 3.07}}}, "the_leads'_atoms_that_it_touches_beyond_that_range": {"Si": {"atoms": 16, "mean_bader_charge_e": -0.66}, "Ti": {"atoms": 8, "mean_bader_charge_e": 1.36}}}, "the leads' deeper relaxed planes": {"lower TiSi2": {"Si": {"atoms": 16, "mean_bader_charge_e": -0.62}, "Ti": {"atoms": 8, "mean_bader_charge_e": 1.25}}, "upper TiSi2": {"Ti": {"atoms": 8, "mean_bader_charge_e": 1.25}, "Si": {"atoms": 16, "mean_bader_charge_e": -0.61}}}, "net_bader_charge_e_per_nm2": {"lower TiSi2": -0.8, "TaN": -0.9, "upper TiSi2": 1.7}}, "notes": ["The film is partly ordered: in its most ordered slice of 16 heavy atoms, the strongest Bragg peak off the normal has 0.80 of a lattice's amplitude, against 0.60 for random places.", "Of its 16 N atoms, the lower lead bonds to 4 and the upper to 5. So its formula is only what was put in, and its own metal has less N to itself than in bulk TaN.", "As the halves relaxed, 2 of the film's 32 atoms moved by over 0.5 Å, and the furthest went 0.9 Å.", "On parting, 1 Si of the leads moved by over 1 Å (up to 1.2), and the relaxed work includes whatever that rebuilding gains."], "structure": {"about": "The relaxed slab. Its first 24 atoms and its next 24 are perfect crystal, which the lower and the upper lead continue.", "cell_A": [[9.515, 0.0, 0.0], [4.7148, 8.2647, 0.0], [0.0, 0.0, 38.0]], "atoms_A": [["Si", 9.516, 5.527, 8.63], ["Si", 2.401, 1.395, 8.63], ["Si", 4.759, 5.527, 8.63], ["Si", 7.159, 1.395, 8.63], ["Si", 9.471, 2.738, 8.63], ["Si", 7.071, 6.87, 8.63], ["Si", 4.714, 2.738, 8.63], ["Si", 11.829, 6.87, 8.63], ["Ti", 7.115, 4.132, 8.63], ["Ti", 0.0, 0.0, 8.63], ["Ti", 2.357, 4.132, 8.63], ["Ti", 4.757, 0.0, 8.63], ["Si", 10.65, 4.804, 6.5], ["Si", 3.535, 0.672, 6.5], ["Si", 5.892, 4.804, 6.5], ["Si", 8.292, 0.672, 6.5], ["Si", 8.338, 3.461, 6.5], ["Si", 5.937, 7.593, 6.5], ["Si", 3.58, 3.461, 6.5], ["Si", 10.695, 7.593, 6.5], ["Ti", 8.294, 6.199, 6.5], ["Ti", 1.179, 2.066, 6.5], ["Ti", 3.536, 6.199, 6.5], ["Ti", 5.936, 2.066, 6.5], ["Ti", 11.859, 8.231, 28.838], ["Ti", 4.744, 4.098, 28.838], ["Ti", 7.102, 8.231, 28.838], ["Ti", 9.502, 4.098, 28.838], ["Si", 11.903, 5.493, 28.838], ["Si", 4.788, 1.361, 28.838], ["Si", 7.146, 5.493, 28.838], ["Si", 9.546, 1.361, 28.838], ["Si", 4.7, 6.836, 28.838], ["Si", 7.1, 2.704, 28.838], ["Si", 9.458, 6.836, 28.838], ["Si", 2.343, 2.704, 28.838], ["Ti", 10.68, 6.165, 30.968], ["Ti", 3.566, 2.032, 30.968], ["Ti", 5.923, 6.165, 30.968], ["Ti", 8.323, 2.032, 30.968], ["Si", 3.522, 4.77, 30.968], ["Si", 5.922, 0.638, 30.968], ["Si", 8.279, 4.77, 30.968], ["Si", 1.164, 0.638, 30.968], ["Si", 13.082, 7.559, 30.968], ["Si", 5.967, 3.427, 30.968], ["Si", 8.324, 7.559, 30.968], ["Si", 10.724, 3.427, 30.968], ["Si", 3.535, 0.72, 14.976], ["Si", 10.562, 4.82, 14.892], ["Si", 8.474, 0.711, 15.031], ["Si", 5.888, 4.902, 15.195], ["Si", 5.82, 7.521, 14.863], ["Si", 8.491, 3.436, 15.044], ["Si", 10.57, 7.643, 15.084], ["Si", 3.664, 3.397, 15.046], ["Ti", 1.222, 2.074, 15.042], ["Ti", 8.237, 6.279, 15.189], ["Ti", 6.075, 2.052, 15.159], ["Ti", 12.932, 6.18, 15.199], ["Si", 10.722, 3.464, 12.856], ["Si", 8.297, 7.589, 12.926], ["Si", 5.966, 3.467, 12.973], ["Si", 13.059, 7.587, 12.944], ["Si", 1.162, 0.661, 12.853], ["Si", 8.279, 4.825, 12.927], ["Si", 5.921, 0.686, 12.953], ["Si", 3.516, 4.802, 12.965], ["Ti", 8.323, 2.07, 12.902], ["Ti", 5.904, 6.144, 12.884], ["Ti", 3.535, 2.072, 12.878], ["Ti", 10.686, 6.249, 12.894], ["Si", 2.333, 2.739, 10.753], ["Si", 9.433, 6.865, 10.772], ["Si", 7.062, 2.74, 10.794], ["Si", 4.677, 6.87, 10.782], ["Si", 9.533, 1.395, 10.765], ["Si", 7.164, 5.53, 10.773], ["Si", 4.801, 1.401, 10.783], ["Si", 11.907, 5.52, 10.785], ["Ti", 9.486, 4.136, 10.77], ["Ti", 2.388, -0.006, 10.76], ["Ti", 4.739, 4.136, 10.796], ["Ti", 7.125, -0.001, 10.785], ["Ti", 3.731, 2.033, 22.33], ["Ti", 10.549, 6.058, 22.195], ["Ti", 8.306, 2.015, 22.395], ["Ti", 5.91, 6.299, 22.193], ["Si", 5.998, 0.437, 22.467], ["Si", 3.44, 4.744, 22.343], ["Si", 1.272, 0.797, 22.415], ["Si", 8.31, 4.647, 22.573], ["Si", 6.058, 3.581, 22.499], ["Si", 12.986, 7.589, 22.417], ["Si", 10.755, 3.361, 22.421], ["Si", 8.208, 7.657, 22.621], ["Ti", 5.926, 2.009, 24.518], ["Ti", 3.559, 6.156, 24.525], ["Ti", 1.188, 2.031, 24.628], ["Ti", 8.315, 6.159, 24.61], ["Si", 10.689, 7.485, 24.546], ["Si", 3.604, 3.464, 24.507], ["Si", 5.961, 7.599, 24.496], ["Si", 8.33, 3.367, 24.621], ["Si", 8.308, 0.603, 24.553], ["Si", 5.905, 4.839, 24.559], ["Si", 3.548, 0.727, 24.64], ["Si", 10.661, 4.756, 24.51], ["Ti", 9.493, 8.221, 26.697], ["Ti", 2.37, 4.097, 26.673], ["Ti", 4.729, 8.232, 26.689], ["Ti", 7.118, 4.112, 26.697], ["Si", 11.85, 6.824, 26.684], ["Si", 4.718, 2.718, 26.672], ["Si", 7.059, 6.844, 26.689], ["Si", 9.469, 2.7, 26.721], ["Si", 7.165, 1.359, 26.679], ["Si", 4.776, 5.506, 26.692], ["Si", 2.414, 1.369, 26.729], ["Si", 9.55, 5.487, 26.699], ["N", 5.139, 6.389, 20.121], ["Ta", 7.534, 4.43, 17.218], ["Ta", 11.649, 4.093, 17.014], ["Ta", 10.148, 6.143, 18.232], ["Ta", 9.28, 8.07, 20.284], ["N", 7.001, 2.312, 17.454], ["Ta", 9.314, 3.886, 20.228], ["Ta", 9.32, 2.134, 17.737], ["N", 3.009, 0.197, 18.879], ["N", 1.7, 1.988, 17.073], ["Ta", 4.961, 4.185, 20.284], ["N", 12.086, 6.205, 17.292], ["N", 9.29, 0.082, 18.105], ["Ta", 7.131, 6.306, 19.364], ["N", 10.112, 5.909, 20.213], ["Ta", 9.496, 0.279, 20.29], ["N", 8.141, 6.486, 17.343], ["Ta", 6.409, 2.02, 19.42], ["Ta", 7.281, -0.008, 17.162], ["Ta", 4.426, 6.202, 18.198], ["Ta", 2.862, 2.176, 19.096], ["N", 3.563, 4.136, 18.644], ["Ta", 4.503, 0.219, 17.223], ["N", 9.609, 4.14, 18.006], ["Ta", 6.496, 8.129, 17.15], ["N", 7.295, 4.32, 19.572], ["N", 4.46, 2.022, 20.362], ["Ta", 5.009, 3.415, 17.235], ["N", 7.621, 6.886, 21.162], ["N", 6.045, 0.036, 18.884], ["N", 8.094, 1.753, 20.433], ["N", 10.437, 2.191, 19.622]]}, "run_times": ["r²SCAN relaxation of a bulk crystal, in our DFT code (6 atoms): 27 s on 8 vCPUs (AMD EPYC).", "r²SCAN relaxation of the bulk crystals on their common plane lattice, in our DFT code (6 atoms): 36 s on 16 vCPUs (AMD EPYC).", "melting and quenching of the film with the learned potentials PET-MAD-XS and PET-MAD (152 atoms): 1,338 s on 16 vCPUs (AMD EPYC).", "r²SCAN relaxation of the stack, in our DFT code, 3 runs (152 atoms): 314 to 1,189 s each on 32 vCPUs (AMD EPYC, AMD EPYC 9755, Intel Xeon).", "r²SCAN single point, in our DFT code, 11 runs (92 to 152 atoms): 740 to 3,319 s each on 32 vCPUs (AMD EPYC, AMD EPYC 9755, Intel Xeon).", "search for the weakest rigid cut with the learned potentials PET-MAD-XS and PET-MAD, 3 runs (152 atoms): 118 to 159 s each on 16 vCPUs (AMD EPYC).", "r²SCAN single point, in our DFT code, in which at least one calculation stopped for want of memory, 10 runs: 318 to 1,324 s each on 16 vCPUs (AMD EPYC, Intel Xeon).", "r²SCAN single point, in our DFT code, 13 runs (36 to 60 atoms): 371 to 1,030 s each on 16 vCPUs (AMD EPYC, Intel Xeon).", "r²SCAN relaxation of one of the parted halves, in our DFT code, 6 runs (48 to 104 atoms): 91 to 633 s each on 16 vCPUs (AMD EPYC, AMD EPYC 9R45, Intel Xeon).", "r²SCAN single point, in our DFT code, 5 runs (92 to 104 atoms): 49 to 136 s each on one H100.", "PBEsol relaxation of a bulk crystal, in our DFT code (6 atoms): 28 s on 16 vCPUs (AMD EPYC).", "PBEsol single point, in our DFT code, in which at least one calculation stopped for want of memory, 2 runs: 183 to 323 s each on 16 vCPUs (AMD EPYC, Intel Xeon).", "PBEsol single point, in our DFT code, 5 runs (92 to 152 atoms): 24 to 47 s each on one H100.", "RPBE relaxation of a bulk crystal, in our DFT code (6 atoms): 38 s on 16 vCPUs (AMD EPYC).", "RPBE single point, in our DFT code, in which at least one calculation stopped for want of memory, 2 runs: 215 to 284 s each on 16 vCPUs (AMD EPYC, Intel Xeon).", "RPBE single point, in our DFT code, 5 runs (92 to 152 atoms): 25 to 49 s each on one H100.", "PBEsol single point, in our DFT code, 4 runs (48 to 60 atoms): 213 to 364 s each on 16 vCPUs (AMD EPYC, Intel Xeon).", "RPBE single point, in our DFT code, 4 runs (48 to 60 atoms): 332 to 946 s each on 16 vCPUs (Intel Xeon).", "r²SCAN transmission in our DFT code (284 atoms): 131 s on one H100.", "PBEsol transmission in our DFT code (284 atoms): 1,160 s on 32 vCPUs (AMD EPYC).", "LAK transmission in our DFT code (284 atoms): 4,268 s on 32 vCPUs (AMD EPYC).", "r²SCAN transmission in our DFT code, 2 runs (284 atoms): 3,656 to 4,158 s each on 32 vCPUs (AMD EPYC)."]}